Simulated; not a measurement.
{"formula": "Rb12NpO7", "space_group": "R-3", "property": "band gap", "method": {"name": "HSE06, without phonons or spin–orbit coupling", "program": "dft", "known_error": "In our tests HSE06 left no gap in two magnets that are measured to have one of about 1 eV or more."}, "notes": ["The calculation keeps the crystal's symmetry, so it could miss a gap that needs orbitals or charges to order, or atoms to pair.", "The remaining notes are on the crystal's structure and ground state.", "A partly filled 5f shell has several states in r²SCAN, and a calculation can end in one that is up to 0.1 eV per atom above the lowest, with another gap and another ranking of the magnetic orders. In our tests, r²SCAN's volumes for metals with moments on uranium, plutonium or americium ran from 6% too small to 15% too large.", "The ground state's moments on neptunium are the spins alone, without the orbital moments that spin–orbit coupling brings. The real moments on neptunium, and their order, may be quite different, and in many such metals they vanish.", "DFT can miss strong correlation in the 5f bands of neptunium, so the real states at the Fermi level may be quite different.", "Without a U, r²SCAN+rVV10 can turn an insulating oxide or halide with moments into a metal.", "r²SCAN+rVV10 can give a metal moments that are too large, or that the real one lacks, and can choose the wrong order."], "caution": "The crystal's structure or ground state is in some doubt; see the notes after the results.", "values": {"band_gap_eV": 0.0}, "structure": {"cell": {"a": 16.567, "c": 9.98}, "sites": [["Rb", "18f", 0.0416, 0.1397, 0.3245], ["Rb", "18f", 0.0679, 0.8143, 0.0093], ["Np", "3a", 0, 0, 0], ["O", "3b", 0, 0, 0.5], ["O", "18f", 0.0349, 0.1169, 0.8813]], "relaxed_in": "r²SCAN+rVV10", "starting_structure": "a guess, made by putting other elements into another crystal's structure, and relaxing or resizing it with learned potentials"}, "ground_state": {"method": "r²SCAN+rVV10", "program": "dft", "energy_above_hull_meV_per_atom": 24, "band_gap_eV": 0.0, "band_gap_with_spin_orbit_eV": 0.0, "magnetic_order": "antiferromagnetic"}, "notes_on_the_results": {"notes": ["The valence and conduction bands overlap, by at least 0.43 eV.", "The remaining notes are on the crystal's structure and ground state.", "In its magnetic order, a distortion strains the crystal by up to 0.9% and shifts atoms by up to 0.05 Å, which is averaged out in the structure that is given."]}, "run_times": {"this_property": ["HSE06 single point with band energies, 4 runs (40 atoms, 4 k-points, bands at 8 k-points, spin-polarised): 91 min to 1.8 h each on 32 vCPUs (Intel Xeon), summing to 6.5 h.", "PBEsol+U single point, 5 runs (40 atoms, 4 k-points, spin-polarised): 32 to 77 s each on 16 vCPUs, summing to 4.8 min.", "PBEsol+U search for the lowest filling of the orbitals (40 atoms, 4 k-points, spin-polarised, light settings): 15 s on 16 vCPUs (AMD EPYC).", "Together these used 208 vCPU-hours."]}}